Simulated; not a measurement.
{"formula": "La2Sb2TeS", "space_group": "P4mm", "property": "Bader charges", "method": {"name": "r²SCAN+rVV10, with Bader's analysis of the density", "program": "our DFT code", "known_error": "In our tests on over 100 crystals, our DFT code's and VASP's mean charges of an element differed by 0.01 e in the median, and by about 0.3 e at most, in perchlorates, where our DFT code's match a calculation with all the electrons."}, "notes": ["Sites are numbered by element in the order of the structure's list, and are given only where an element's atoms differ by 0.05 e or more.", "A Bader charge is not an oxidation state: in a salt it's usually smaller, and in an alloy it also counts how the atoms share the space.", "Our own script averages the atoms' charges, and gives any maximum of the density on a bond between two like atoms of a non-metal or metalloid to those atoms.", "Electrons between the atoms, as in an electride, count as an atom's unless the density has a maximum there.", "The values leave out spin–orbit coupling."], "structure": {"cell": {"a": 4.283, "c": 9.443}, "sites": [["La", "1a", 0, 0, 0], ["La", "1b", 0.5, 0.5, 0.4205], ["Sb", "2c", 0.5, 0, 0.7092], ["Te", "1a", 0, 0, 0.3344], ["S", "1b", 0.5, 0.5, 0.0747]], "relaxed_in": "r²SCAN+rVV10", "starting_structure": "a calculated one from the Open Quantum Materials Database"}, "values": {"mean_charges_e": {"La": 1.71, "Sb": -0.49, "Te": -1.12, "S": -1.32}, "charges_of_unlike_sites_e": {"La1": 1.79, "La2": 1.63}, "mean_basin_volumes_Å3": {"La": 22.1, "Sb": 30.7, "Te": 36.6, "S": 31.0}}, "ground_state": {"method": "r²SCAN+rVV10", "program": "our DFT code", "energy_above_hull_meV_per_atom": 57, "magnetic_order": "none"}, "run_times": {"this_property": ["Our DFT code, r²SCAN+rVV10 single point with Bader charges (6 atoms, 216 k-points): 18 s on 4 vCPUs (AMD EPYC)."]}}